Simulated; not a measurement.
{"property": "formation energy and charge levels of a defect in a 2D semiconductor or insulator", "host": "monolayer h-BN (honeycomb)", "formula": "BN", "defect": "an adatom of Cs", "symbol": "Cs_ad", "series": ["Adatoms on monolayer h-BN, with what is put in changing", "Monolayers with Cs as an adatom, with the host changing"], "method": "Plane-wave PAW DFT in our DFT code, on a free-standing monolayer that repeats only in its plane, with no symmetry and no vibrations. r²SCAN+rVV10 made 69 rough relaxations in a cell of 50 sites at one k-point, from different sites, remade bonds, random moves and net spins, and from the lowest neutral shapes among 120 relaxations in the learned potential PET-MAD and in another. r²SCAN+rVV10 relaxed the lowest few at each charge in the main cell of 162 sites at Γ, and HSE06, which has no dispersion here, relaxed the lowest few of those, and each charge's shape at the next. r²SCAN+rVV10 also tried HSE06's lowest. rev-vdW-DF2 relaxed only r²SCAN+rVV10's lowest, or failing that HSE06's. Each of these three functionals has its own lattice, which is held. Forces were brought under 0.025 eV/Å. The charges from −2 to +2 were tried. The screened hybrid is a single point on HSE06's structure. It is r²SCAN with a share of exact exchange that follows the sheet's calculated screening, from 18% at short range to 100% at long range. Spin–orbit coupling is only in the values that name it, which are single points with any moment along the normal. Each listed charge's lowest state in the main cell was tested by our DFT code's search for lower electronic states. A charged cell is corrected to a lone defect by our own form of the dielectric-slab correction (after Komsa and others, Phys. Rev. X 4, 031044), with r²SCAN+rVV10's static polarisabilities and the far atoms' potentials.", "lab_check_and_known_error": "This kind missed its lab check for levels, sites and ionisation energies, and passed it for the type of doping. The levels were measured by tunnelling in Mo and W dichalcogenides on substrates, while these sheets are free, and are themselves uncertain by 0.1 to 0.35 eV. With spin–orbit shifts added, HSE06's one-electron levels missed 21 measured depths by 0.30 eV on average (14% of the gap, against a mark of 10%), mostly by being shallower, and ordered 87% of clearly different pairs rightly. Its charge transition levels missed 12 by 0.29 eV (15%), the screened hybrid's by 0.27 (14%), and both ordered only 55% rightly. HSE06 had the measured type of doping in 24 of 26 cases, and the site, shape or spin in 10 of 14, some of them measured on thicker crystals, and two hosts' ionisation energies missed by 3% on average. Before doubtful measurements were set aside those were 25 of 29, 10 of 15 and, for three hosts, 6%. No formation energy was checked against a measurement. In r²SCAN+rVV10, and mostly in Mo and W dichalcogenides, a cell about twice as large moved formation energies and levels by 0.02 eV on average (under 1% of the mean energy or gap), though a shallow carrier's can move by 0.2. In that functional VASP repeated 49 formation energies to 0.02 eV on average (0.7% of their mean size), and 99 levels to under 0.01 eV (0.3% of the gap). In 59 cases from across this kind, a search with three times the starts found an HSE06 state that was over 0.1 eV lower (4% of a typical gap) at 10 of 195 charges, by up to 0.85 eV, though at none in a Mo or W dichalcogenide.", "definitions": "A defect counts as named while its guests stay near their sites and no other atom leaves its own by most of a bond. Other defects of the same atoms, such as swaps, weren't searched in full. Charge transition levels are thermodynamic, between the lowest shapes and spins found at each charge, and include the weakly screened energy of charging a sheet in vacuum. Of the band gaps, only the screened hybrid's and G₀W₀'s have that energy too, so a level just beyond another method's edge (a negative depth) can be inside a free sheet's gap. The screened hybrid's depths can be a few tenths of an eV too large, as its gap is mostly wider than G₀W₀'s and lacks spin–orbit coupling. A substrate or a dielectric would narrow the gap, and make donors and acceptors shallower. A carrier spreads over the cell if its mean weight on the outer half of the atoms is over 60% of that on all. A charge that is only such a carrier isn't counted, and a method that doesn't hold a charge has no value for its levels. A defect that is positive at mid-gap acts as a donor, and one that is negative as an acceptor, while a neutral one may still be a deep trap. There two charges are given where a level lies within 0.1 eV, and a neutral defect's spread carrier counts as given up. The screening length is 2π times the in-plane polarisability. One-electron levels are Kohn–Sham eigenvalues above that method's valence band, aligned by the far atoms with no charge correction. They're among the ten bands on either side of the last filled one, less those that spread over the cell. Without spin or spin–orbit coupling each holds two electrons. HSE06's solid reservoirs have r²SCAN+rVV10's cells, which are scaled to its own minimum unless they hold layers, chains or molecules. In a limit that is rich in one of the host's elements, the monolayer sets the other's, and no further compound is considered. A method in which the monolayer is unstable against its elements has no such limits. Heights count from the bent sheet, and nearest atoms are in Å from the defect's middle, with z along the normal. Moments are Hirshfeld's. A small v is a vacancy.", "notes": ["The bottom of this sheet's conduction band is a weakly bound state near the vacuum level, so depths from it are less sure.", "Cs_ad(0) has its shortest bond at 3.69 Å in r²SCAN+rVV10, which has dispersion, against HSE06's 4.85.", "At the charge +2 the whole cell distorted or no run ended, so it has no value.", "At the charge -1 an atom drifted away from the sheet in at least one method, so the levels and the stable charges leave it out.", "At the charge -2, r²SCAN+rVV10 didn't hold a further electron at the defect."], "host_values": {"lattice_constants_Å": {"HSE06": [2.495], "r²SCAN+rVV10": [2.499], "rev-vdW-DF2": [2.509]}, "bonds_in_HSE06_Å": {"B–N": [1.44]}, "band_gap_eV": {"HSE06": 5.67, "screened hybrid": 7.72, "r²SCAN+rVV10": 5.21, "rev-vdW-DF2": 4.36, "r²SCAN+rVV10 with spin–orbit coupling": 5.21, "G₀W₀ from r²SCAN, on HSE06's structure": 7.34}, "valence_band_from_the_vacuum_eV": {"HSE06": -6.57, "screened hybrid": -7.85, "r²SCAN+rVV10": -6.04, "rev-vdW-DF2": -5.97, "r²SCAN+rVV10 with spin–orbit coupling": -6.04}, "static_screening_length_in_r²SCAN+rVV10_Å": 8.6, "formation_energy_eV_per_formula_unit": {"HSE06": -2.67, "r²SCAN+rVV10": -2.69, "rev-vdW-DF2": -2.55}}, "formation_energy_when_neutral_eV": {"caution": "Some of these results are doubtful; see the notes after them.", "from bcc Cs": {"HSE06": 0.66, "r²SCAN+rVV10": 0.52, "rev-vdW-DF2": 0.45}, "notes_on_the_results": {"caution": ["In HSE06, r²SCAN+rVV10 and rev-vdW-DF2 electrons reach far into the cell's vacuum, so that state may not be bound."]}}, "energy_released_as_the_free_neutral_atom_joins_the_sheet_eV": {"HSE06": 0.01, "r²SCAN+rVV10": 0.25, "rev-vdW-DF2": 0.26}, "charge_with_the_Fermi_level_at_mid_gap": {"HSE06": "+1", "screened hybrid": "+1", "r²SCAN+rVV10": "+1", "rev-vdW-DF2": "+1"}, "charges_stable_within_the_gap": {"HSE06": [1, 0], "screened hybrid": [1, 0]}, "charge_transition_levels": [{"transition": "(+1/0)", "caution": "Some of these results are doubtful; see the notes after them.", "from_the_vacuum_eV": {"HSE06": -3.07, "screened hybrid": -3.01, "r²SCAN+rVV10": -2.98, "rev-vdW-DF2": -3.36, "r²SCAN+rVV10 with spin–orbit coupling": -2.98}, "above_the_valence_band_eV": {"HSE06": 3.5, "screened hybrid": 4.83, "r²SCAN+rVV10": 3.06, "rev-vdW-DF2": 2.61, "r²SCAN+rVV10 with spin–orbit coupling": 3.06}, "below_the_conduction_band_eV": {"HSE06": 2.17, "screened hybrid": 2.89, "r²SCAN+rVV10": 2.14, "rev-vdW-DF2": 1.75, "r²SCAN+rVV10 with spin–orbit coupling": 2.14}, "notes_on_the_results": {"caution": ["In HSE06, the screened hybrid, r²SCAN+rVV10, rev-vdW-DF2 and r²SCAN+rVV10 with spin–orbit coupling electrons reach far into the cell's vacuum, so that state may not be bound."]}}], "agreement_of_the_methods": "HSE06, r²SCAN+rVV10 and rev-vdW-DF2 agree on the sign of the formation energy from the elements, and span 0.21 eV, or 32% of the largest. HSE06, screened hybrid, r²SCAN+rVV10 and rev-vdW-DF2 agree on its charge at mid-gap. From the vacuum, the 4 functionals' (+1/0) levels span 0.38 eV, or 7% of HSE06's gap.", "states": [{"charge": 1, "method": "HSE06", "net_spin_μB": 0, "structure": "One Cs lies 3.14 Å from the sheet's middle plane, in a hollow, with 3 N at 3.43 Å and 3 B at 3.47 Å.", "Bader_charges_e": ["Cs +0.95"], "one_electron_levels_in_the_gap_eV": {"HSE06": ["4.22: empty, 68% on Cs, 17% on N, 15% on B", "5.24 (×2): empty, 43% on Cs, 38% on B, 19% on N", "5.48: empty, 56% on Cs, 28% on B, 16% on N", "5.59 (×2): empty, 42% on Cs, 30% on N, 29% on B"], "r²SCAN+rVV10 with spin–orbit coupling": ["4.08 (×2): empty", "4.61 (×4): empty", "4.97 (×2): empty", "5.15 (×4): empty"]}, "charge_correction_eV": 1.1, "nearest_atoms": ["Cs 0.00 0.00 3.22", "N -1.24 0.72 0.11", "N 0.01 -1.44 0.11", "N 1.25 0.72 0.11", "B 0.01 1.45 0.06", "B -1.25 -0.73 0.06", "B 1.26 -0.73 0.06"]}, {"charge": 0, "method": "HSE06", "net_spin_μB": 1, "structure": "One Cs lies 4.85 Å from the sheet's middle plane, in line with a site of N along the normal, with 1 N at 4.85 Å and 3 B at 5.02, 5.06 and 5.10 Å. No covalent bond's length joins the Cs to the sheet.", "largest_moments_μB": ["Cs 0.87"], "Bader_charges_e": ["Cs +0.09"], "one_electron_levels_in_the_gap_eV": {"HSE06": ["4.26: up, filled, 81% on Cs, 9% on B, 9% on N", "5.66 (×2): up, empty, 47% on Cs, 27% on N, 26% on B", "4.99: down, empty, 64% on Cs, 18% on B, 18% on N"], "r²SCAN+rVV10 with spin–orbit coupling": ["3.97: filled", "4.75: empty", "5.08: empty", "5.11: empty"]}, "nearest_atoms": ["Cs 0.00 0.00 4.85", "N -0.08 0.15 0.00", "B -0.08 -1.29 0.00", "B 1.16 0.87 0.00", "B -1.33 0.87 0.00"]}], "lowest_neutral_shapes_of_the_search": [{"method": "r²SCAN+rVV10, roughly, in the small cell", "above_the_lowest_eV": 0.0, "net_spin_μB": 1, "structure": "One Cs lies 3.45 Å from the sheet's middle plane, in a hollow, with 3 N at 3.73 (×2) and 3.75 Å and 3 B at 3.75 (×2) and 3.77 Å."}, {"method": "r²SCAN+rVV10, roughly, in the small cell", "above_the_lowest_eV": 0.0, "net_spin_μB": 1, "structure": "One Cs lies 3.44 Å from the sheet's middle plane, in line with a site of B along the normal, with 1 B at 3.47 Å and 3 N at 3.72 Å."}], "run_times": ["r²SCAN+rVV10 single point in our DFT code (50 atoms): 9 s on 4 vCPUs (AMD EPYC).", "r²SCAN+rVV10 rough relaxations of the search, up to eight in turn, in our DFT code, 16 runs (51 atoms): 40 to 1,414 s each on 4 vCPUs (AMD EPYC 9755).", "relaxations with a learned potential, and not DFT (51 atoms): 3 s on one shared H100.", "relaxations with the learned potential PET-MAD, and not DFT (51 atoms): 109 s on 16 vCPUs (AMD EPYC).", "r²SCAN+rVV10 single point in our DFT code, 5 runs (162 to 163 atoms): 28 to 175 s each on 16 vCPUs (AMD EPYC, AMD EPYC 9755, Intel Xeon 6975P-C, Intel Xeon Platinum 8259CL).", "r²SCAN+rVV10 relaxation in our DFT code, 5 runs (163 atoms): 168 to 3,898 s each on 16 vCPUs (AMD EPYC 9755, Intel Xeon 6975P-C).", "HSE06 single point in our DFT code (162 atoms): 16 s on one H200.", "HSE06 relaxation in our DFT code, 5 runs (163 atoms): 17 to 107 s each on one H100.", "HSE06 search for a lower electronic state in our DFT code, 3 runs (163 atoms): 31 to 114 s each on one H100.", "r²SCAN+rVV10 search for a lower electronic state in our DFT code, 3 runs (163 atoms): 184 to 3,376 s each on 16 vCPUs (AMD EPYC 9755, Intel Xeon Platinum 8259CL).", "screened hybrid single point in our DFT code (162 atoms): 33 s on one H200.", "screened hybrid single point with a search for a lower electronic state in our DFT code, 3 runs (163 atoms): 36 to 227 s each on one H100.", "rev-vdW-DF2 single point in our DFT code (162 atoms): 27 s on 16 vCPUs (AMD EPYC).", "rev-vdW-DF2 relaxation with a search for a lower electronic state in our DFT code, 3 runs (163 atoms): 71 to 415 s each on 16 vCPUs (AMD EPYC 9755, Intel Xeon 6975P-C).", "r²SCAN+rVV10 spin–orbit single point in our DFT code (162 atoms): 14 s on one H200.", "r²SCAN+rVV10 spin–orbit single point with a search for a lower electronic state in our DFT code, 3 runs (163 atoms): 14 to 25 s each on one H100."]}